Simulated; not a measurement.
{"formula": "TiO2", "space_group": "Pnma", "property": "Bader charges", "method": {"name": "r²SCAN, with Bader's analysis of the density", "program": "our DFT code", "known_error": "In our tests on over 100 crystals, our DFT code's and VASP's mean charges of an element differed by 0.01 e in the median, and by about 0.3 e at most, in perchlorates, where our DFT code's match a calculation with all the electrons."}, "notes": ["Sites are numbered by element in the order of the structure's list, and are given only where an element's atoms differ by 0.05 e or more.", "A Bader charge is not an oxidation state: in a salt it's usually smaller, and in an alloy it also counts how the atoms share the space.", "Our own script averages the atoms' charges, and gives any maximum of the density on a bond between two like atoms of a non-metal or metalloid to those atoms.", "The remaining notes are on the crystal's structure and ground state.", "A crystal with this formula and space group has been made, but this one began from another, predicted structure, and needn't have the same arrangement of atoms.", "In a wide-gap oxide of Ti, V, Nb, Ta, Mo or W, the gap in r²SCAN is typically 0 to 15% below the measured edge of absorption, by our tests."], "values": {"mean_charges_e": {"Ti": 2.33, "O": -1.16}, "charges_of_unlike_sites_e": {"O1": -1.11, "O2": -1.22}, "mean_basin_volumes_Å3": {"Ti": 7.8, "O": 17.5}}, "structure": {"cell": {"a": 5.843, "b": 3.721, "c": 9.038}, "sites": [["Ti", "4c", -0.0081, 0.25, 0.1356], ["O", "4c", 0.2224, 0.25, 0.2753], ["O", "4c", 0.4646, 0.25, 0.5831]], "relaxed_in": "r²SCAN", "starting_structure": "a calculated one from the Materials Project"}, "ground_state": {"method": "r²SCAN", "program": "our DFT code", "energy_above_hull_meV_per_atom": 67, "magnetic_order": "none"}, "notes_on_the_results": {"notes": ["The basins leave out 13% of the cell, where the density is under 0.001 electrons per bohr³.", "The remaining notes are on the crystal's structure and ground state.", "The crystal lies 67 meV per atom above another structure of this formula, a measured one (COD 7206075) in space group I4_1/amd."]}, "run_times": {"this_property": ["Our DFT code, r²SCAN single point with Bader charges (12 atoms, 210 k-points): 19 s on 4 vCPUs (AMD EPYC)."]}}